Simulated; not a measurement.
{"formula": "Ga2SnO4", "space_group": "Ama2", "property": "surface energy and band edges", "of": {"face": "(0 1 0)", "termination": "half a plane of O, with Sn at 0.45 Å beneath it as cut"}, "method": {"name": "r²SCAN on a slab, with HSE06 for the band edges that are marked so", "program": "dft", "known_error": "In our tests on ten faces, ionisation energies were on average 0.4 eV off in HSE06 and 0.8 in r²SCAN, and up to 1.1 and 1.7 too low (MgO), and seven faces' affinities 0.3 and 0.4 eV off on average, and up to 0.9 and 1.2; the surface energy is untested."}, "notes": ["The cut parts groups that share a corner in the crystal, and leaves the bridging O on only one of them. Such a face may bond again in a way that wasn't found, and lie much lower.", "The band edges are the crystal's own, and leave out the face's states in the gap.", "The cut leaves half of one plane on each side, and a face that ends in a whole plane can have very different values.", "The cut breaks 4.6 Ga–O (1.82 Å) bonds per nm², besides 4.6 Sn–O (2.79 Å) contacts, for the two new faces together.", "The slab is bare and stoichiometric. A learned potential (PET-OMat) chose its cut and starting positions, from which r²SCAN relaxed it, with its middle held. A reconstruction may have been missed.", "The values leave out spin–orbit coupling.", "The remaining notes are on the crystal's structure and ground state.", "The gap in r²SCAN is typically 20 to 30% too narrow, by our tests."], "caution": "Some of these results are doubtful; see the notes after them.", "structure": {"cell": {"a": 8.456, "b": 9.568, "c": 5.162}, "sites": [["Ga", "8c", 0.0514, 0.1704, 0], ["Sn", "4b", 0.25, 0.0469, 0.4752], ["O", "4a", 0, 0, 0.1324], ["O", "4b", 0.25, 0.1855, 0.158], ["O", "8c", 0.07, 0.1895, 0.647]], "relaxed_in": "r²SCAN", "starting_structure": "a calculated one, made by putting other elements into a structure from the Materials Project or the Crystallography Open Database and relaxing it with the learned potential PET-OMat", "slab": {"atoms": 70, "thickness_A": 23.9, "surface_cell": {"a": 5.16, "b": 8.46, "gamma": 90.0}}}, "values": {"surface_energy_J_per_m2": 0.78, "ionisation_energy_eV": 7.12, "electron_affinity_eV": 3.63, "ionisation_energy_hse06_eV": 7.56, "electron_affinity_hse06_eV": 3.39, "gap_at_face_eV": 2.83, "filled_surface_states_above_valence_top_eV": 0.37, "empty_surface_states_below_conduction_bottom_eV": 0.28, "tensile_surface_stress_averaged_over_directions_N_per_m": -0.5, "outer_atoms_move_out_from_slab_middle_A": {"O": -0.05}}, "ground_state": {"method": "r²SCAN", "program": "dft", "energy_above_hull_meV_per_atom": 69, "magnetic_order": "none"}, "notes_on_the_results": {"notes": ["Relaxing forms new Sn–O bonds of 2.03 Å in place of severed ones.", "It moves Ga atoms by up to 1.2 Å, so the values are of a face that has rearranged, and may no longer end as it was cut.", "Another cut of this face gives 0.84 J/m², as the mean of its two sides."]}, "run_times": {"this_property": ["The learned potential PET-OMat, first guess at the structure, which DFT may not use (14 atoms): 8 s on 4 vCPUs (Intel Xeon).", "The learned potential PET-OMat, screening and relaxations of candidate slabs, 4 runs (at most 128 atoms): from 92 s (1 face) to 13 min (13 faces) on 16 vCPUs (AMD EPYC), summing to 21 min.", "r²SCAN single point, 13 runs (cell with vacuum): from 13 s (56 atoms, 6 k-points) to 3.4 min (70 atoms, 70 k-points) on 16 vCPUs, summing to 13 min.", "r²SCAN single point, 12 runs: from 8 s (14 atoms, 72 k-points) to 3.1 min (56 atoms, 12 k-points, cell with vacuum) on 4 vCPUs, summing to 9.2 min.", "r²SCAN relaxation in a fixed cell, 3 runs (cell with vacuum): from 56 s (28 atoms, 12 k-points, 6 steps) to 1.8 min (42 atoms, 8 k-points, 8 steps) on 4 vCPUs, summing to 4.2 min.", "r²SCAN relaxation in a fixed cell, 7 runs (cell with vacuum): from 29 s (42 atoms, 12 k-points, 6 steps) to 4.4 min (140 atoms, 4 k-points, 10 steps) on 16 vCPUs (Intel Xeon), summing to 10 min.", "r²SCAN single point with band energies, 5 runs (cell with vacuum): from 47 s (42 atoms, 16 k-points, bands at 38 k-points) to 5.5 min (140 atoms, 8 k-points, bands at 13 k-points) on 16 vCPUs (Intel Xeon), summing to 13 min.", "r²SCAN single point with band energies, 2 runs (14 atoms, bands at 1 k-point): 5 s (32 k-points) and 6 s (48 k-points) on 4 vCPUs (AMD EPYC).", "HSE06 single point (14 atoms, 32 k-points): 13 s on 16 vCPUs (AMD EPYC).", "HSE06 single point, 5 runs (cell with vacuum): from 55 s (28 atoms, 9 k-points) to 4.4 min (84 atoms, 3 k-points) on 16 vCPUs (Intel Xeon), summing to 10 min.", "Together these used 19 vCPU-hours.", "These runs were for 6 cuts of its faces together."]}}